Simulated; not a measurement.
{"formula": "Pt2CuZn6", "space_group": "C2/m", "property": "plasma frequency and Fermi velocity", "method": {"name": "r²SCAN", "program": "The DFT code and BoltzTraP2 26.3.1", "known_error": "In our tests on 28 metals, its plasma frequencies missed the measured ones by 13% in the median and were mostly too high, most of all in the magnets Fe and FeSn, at 1.7 and 2.6 times the measured."}, "notes": ["BoltzTraP2 interpolated the bands from 1320 irreducible k-points. The sums over the Fermi surface are at 300 K, without spin–orbit coupling. The plasma frequency is Drude's, unscreened. All electrons are taken to have one mean free path λ, which isn't calculated. Correlations that make electrons heavier are left out."], "values": {"plasma_frequency_eV": 6.36, "rms_fermi_velocity_1e5_m_per_s": 9.02, "resistivity_times_mean_free_path_1e-16_ohm_m2": 11.6, "lowest_plasma_frequency_eV": 5.9, "highest_plasma_frequency_eV": 6.95, "resistivity_times_mean_free_path_along_best_axis_1e-16_ohm_m2": 9.88, "resistivity_times_mean_free_path_along_worst_axis_1e-16_ohm_m2": 13.3}, "structure": {"cell": {"a": 8.587, "b": 3.764, "c": 8.073, "beta": 108.84}, "sites": [["Pt", "4i", 0.3309, 0, 0.7757], ["Cu", "2a", 0, 0, 0], ["Zn", "4i", -0.0004, 0, 0.6738], ["Zn", "4i", 0.3338, 0, 0.4417], ["Zn", "4i", 0.335, 0, 0.1062]], "relaxed_in": "r²SCAN", "starting_structure": "a calculated one from the Alexandria database"}, "ground_state": {"method": "r²SCAN", "program": "dft", "energy_above_hull_meV_per_atom": 27, "magnetic_order": "none"}, "notes_on_the_results": {"notes": ["The plasma frequency is 6.95 eV at 4° from [10−1], 6.18 at 8° from [101] and 5.90 along b, with a root mean square of 6.36. On their own k-mesh, these sums have 0.26 states per eV and atom at the Fermi level.", "The resistivity times λ is 9.88 × 10⁻¹⁶ Ω m² at 8° from [10−1], 12.3 at 12° from [101] and 13.3 along b, with a harmonic mean of 11.6."]}, "run_times": {"this_property": ["r²SCAN single point with band energies, 5 runs (9 atoms, 384 k-points): from 12 s (bands at 184 k-points) to 27 s (bands at 1,320 k-points) on 16 vCPUs (AMD EPYC), summing to 87 s.", "BoltzTraP2, band interpolation and Boltzmann transport, 3 runs (9 atoms, 6 bands): from 11 s (184 irreducible k-points) to 17 s (1,320 irreducible k-points) on 4 vCPUs (AMD EPYC), summing to 39 s.", "Together these used 26 vCPU-minutes."]}}